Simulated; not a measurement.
{"formula": "K2Li2SrF7", "space_group": "C2/m", "property": "relaxed structure and formation energy", "method": {"name": "r²SCAN", "program": "dft", "known_error": "On oxides and halides in our tests, it missed measured formation enthalpies by 0.07 eV per atom and volumes by 1% on average. Its competing phases and elements may have used any of our builds. Put on one zero, their energies agreed within 0.13 meV per atom in nine of ten, but about one magnetic run in fifty ended in another state."}, "notes": ["A learned potential took the relaxation's first steps, and DFT finished it. No distortion of lower symmetry was looked for, except any that an order of spins or orbitals brings, so the crystal may be unstable against one.", "The hull is built from a list of measured and predicted phases of these elements, in the same method. Most of those were relaxed by a learned potential and then loosely by DFT, which in a few left the potential's cell as it was.", "A label such as F1 counts that element's sites, in the structure's order.", "The formation energy is relative to bcc K, bcc Li, fcc Sr (ferromagnetic in r²SCAN, unlike the real metal; the moments lower that metal by about 8 meV per Sr atom) and F₂ molecules.", "Our list of phases has no other structure of this formula, so none was compared.", "Where the moments lie on non-metals, the gap in r²SCAN can be far narrower than a hybrid functional's.", "r²SCAN can choose the wrong magnetic order, or give one to a crystal that really has none."], "caution": "Some of these results are doubtful; see the notes after them.", "structure": {"cell": {"a": 20.834, "b": 3.985, "c": 3.818, "beta": 97.49}, "sites": [["K", "4i", 0.1822, 0, 0.1928], ["Li", "4i", 0.3998, 0, 0.3833], ["Sr", "2a", 0, 0, 0], ["F", "2d", 0, 0.5, 0.5], ["F", "4i", 0.0851, 0, 0.6039], ["F", "4i", 0.3095, 0, 0.2893], ["F", "4i", 0.4209, 0, 0.8885]], "relaxed_in": "r²SCAN", "before_relaxation": {"source": "a calculated one from the Alexandria database", "space_group": "I4/mmm", "cell": {"a": 3.962, "c": 21.086}, "sites": [["K", "4e", 0, 0, 0.1814], ["Li", "4e", 0, 0, 0.4027], ["Sr", "2a", 0, 0, 0], ["F", "2b", 0, 0, 0.5], ["F", "4e", 0, 0, 0.3086], ["F", "8g", 0, 0.5, 0.084]]}}, "values": {"formation_energy_eV_per_atom": -3.078, "energy_above_hull_meV_per_atom": 39, "cohesive_energy_eV_per_atom": 4.15, "band_gap_eV": 0.16, "gap_is_direct": false, "least_direct_gap_eV": 0.2, "density_g_per_cm3": 3.3, "volume_Å3_per_atom": 13.09, "magnetic_order": "ferromagnetic", "kind_of_order_is_decided_in_this_method": false, "net_moment_μB_per_formula_unit": 1.0, "dimensions_of_bonding": 3, "is_polar": false, "nearest_neighbours_Å": {"Li–F": 1.87, "Sr–F": 2.48, "K–F": 2.63}, "neighbours": {"K": "9 F at 2.63 to 2.92 Å", "Li": "6 F at 1.87 to 2.08 Å [LiF₆ octahedron, uneven bonds, angles 72 to 107°]", "Sr": "12 F at 2.48 to 2.76 Å [SrF₁₂ cuboctahedron]", "F1": "2 Li at 2.08 Å (180° apart) and 4 Sr at 2.76 Å", "F2 and F4": "2 Li at 1.92 to 2.02 Å (154 to 162° apart), 2 Sr at 2.48 to 2.72 Å and 2 K at 2.72 to 2.92 Å", "F3": "1 Li at 1.87 Å and 5 K (1 at 2.63, 2 at 2.73 and 2 at 2.80 Å)"}, "shortest_distances_of_other_pairs_Å": {"K–Li": 3.2, "Li–Sr": 3.36, "K–Sr": 3.77, "K–K": 3.82, "Li–Li": 3.82, "Sr–Sr": 3.82}, "lowest_mixture_of_other_formulas": [{"formula": "LiF", "space_group": "Fm-3m", "share_of_atoms": 0.333, "formation_energy_eV_per_atom": -3.171, "structure_is_from": "the Materials Project"}, {"formula": "KF2", "space_group": "I4/mmm", "share_of_atoms": 0.25, "formation_energy_eV_per_atom": -2.048, "structure_is_from": "our own calculations"}, {"formula": "SrF2", "space_group": "Fm-3m", "share_of_atoms": 0.25, "formation_energy_eV_per_atom": -4.24, "structure_is_from": "the Materials Project"}, {"formula": "KF", "space_group": "Fm-3m", "share_of_atoms": 0.167, "formation_energy_eV_per_atom": -2.929, "structure_is_from": "the Materials Project"}], "energy_above_that_mixture_meV_per_atom": 39}, "notes_on_the_results": {"notes": ["The crystal's relaxation began in space group I4/mmm with 12 atoms in the primitive cell, and didn't keep that symmetry.", "Through its 6 F, Li shares faces with 4 Sr, and corners with 5 Li (Li–F–Li 154 to 180°). Through its 12 F, Sr shares faces with 8 Li and 4 Sr, and corners with 4 Sr. That count leaves out K.", "The magnetic order is undecided, since the lowest states are too close to rank with confidence.", "The gap depends on the order: in r²SCAN and on the same k-points, another state, with opposed spins and no net moment, has a gap that is 0.07 eV wider.", "The band gap is indirect, from Γ to the zone-boundary point k = (0.5, 0.5, 0). Both edges of the gap belong to the minority spin. The least direct gap within one spin lies at the zone-boundary point k = (1, 0, 0). Here k is in the reciprocal axes of the conventional cell."]}, "run_times": {"relaxation_and_ground_state": ["The learned potential PET-MAD, first guess at the structure, which DFT may not use (12 atoms): 8 s on 4 vCPUs (Intel Xeon).", "r²SCAN single point, 5 runs: from 9 s (12 atoms, 72 k-points, spin-polarised) to 22 s (24 atoms, 64 k-points, spin-polarised, light settings) on 4 vCPUs (Intel Xeon), summing to 75 s.", "r²SCAN single point, 11 runs (spin-polarised): from 7 s (24 atoms, 64 k-points, light settings) to 3.5 min (48 atoms, 400 k-points) on 16 vCPUs (Intel Xeon), summing to 11 min.", "r²SCAN relaxation, 4 runs (spin-polarised): from 26 s (12 atoms, 256 k-points, 12 steps) to 4.9 min (48 atoms, 400 k-points, 5 steps) on 16 vCPUs, summing to 8.7 min.", "r²SCAN single point with band energies, 2 runs (12 atoms, 240 k-points, spin-polarised): 19 s (bands at 47 k-points) and 23 s (bands at 211 k-points) on 16 vCPUs (Intel Xeon).", "Together these used 5.5 vCPU-hours."]}}